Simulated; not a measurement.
{"formula": "ZnBe3Se4", "space_group": "P-43m", "property": "Raman spectrum", "method": {"name": "harmonic modes at Γ, from force constants, Born charges and Raman tensors by perturbation theory in r²SCAN, with Placzek's formula for a powder's areas at 532 nm and 300 K, off resonance", "program": "The DFT code, with our own scripts for the modes, their symmetries and their areas", "known_error": "In our tests on 40 insulators, half of 110 measured Raman lines were met within 1.4%, and nine in ten within 7%; the line of largest area was the one that is measured strongest in 8 of 10 crystals (whose spectra we took from memory), and no efficiency was set against a measured one."}, "notes": ["Strongest means of largest area. Widths aren't calculated, and a narrow line may stand taller.", "Only a few kinds of bond are examined in naming a mode's motion, so it may also stretch others.", "The remaining notes are on the crystal's structure and ground state.", "The gap in r²SCAN is typically 20 to 30% too narrow, by our tests."], "caution": "Some of these results are doubtful; see the notes after them.", "structure": {"cell": {"a": 5.293}, "sites": [["Zn", "1a", 0, 0, 0], ["Be", "3c", 0, 0.5, 0.5], ["Se", "4e", 0.2618, 0.2618, 0.2618]], "relaxed_in": "r²SCAN", "starting_structure": "a calculated one, made by putting other elements into a structure from the Materials Project or the Crystallography Open Database and relaxing it with the learned potential PET-OMat"}, "values": {"lines_allowed_by_symmetry": 6, "strongest_line_cm-1": 107, "strongest_line_percent_of_area": 31, "strongest_line_efficiency_1e-9_per_cm_per_sr": 140, "total_efficiency_1e-9_per_cm_per_sr": 440, "lines": [{"frequency_cm-1": 107, "symmetry": "T2", "area_percent_of_strongest": 100, "kinetic_energy_and_motion": "Se 59%, Zn 37%"}, {"frequency_cm-1": 207, "symmetry": "E", "area_percent_of_strongest": 1, "kinetic_energy_and_motion": "Se 100%"}, {"frequency_cm-1": 230, "symmetry": "A1", "area_percent_of_strongest": 88, "kinetic_energy_and_motion": "Se 100%"}, {"frequency_cm-1": 240, "symmetry": "T2", "area_percent_of_strongest": 22, "kinetic_energy_and_motion": "Se 53%, Zn 47%; stretches Zn–Se"}, {"frequency_cm-1": 451, "symmetry": "T2", "area_percent_of_strongest": 87, "kinetic_energy_and_motion": "Be 91%; stretches Be–Se"}, {"frequency_cm-1": 552, "symmetry": "T2", "area_percent_of_strongest": 19, "kinetic_energy_and_motion": "Be 99%; stretches Be–Se"}], "optical_modes_by_where_symmetry_allows_them": {"Raman": "A1 + E", "Raman and infrared": "4T2", "neither Raman nor infrared": "2T1"}, "mean_electronic_permittivity": 5.78}, "ground_state": {"method": "r²SCAN", "program": "dft", "energy_above_hull_meV_per_atom": 25, "magnetic_order": "none"}, "notes_on_the_results": {"notes": ["The line at 230 cm⁻¹ is 88% as strong as the strongest, so a small error could make them change places.", "Polar modes are given at their transverse frequencies, with only the Raman area that is scattered within about 15 cm⁻¹ of those. Their longitudinal and oblique waves scatter at other frequencies, up to 564 cm⁻¹, and are left out of the lines, the total and the shares.", "A separate calculation of its harmonic spectrum, by frozen waves, found no imaginary mode at its own wavevectors."]}, "run_times": {"this_property": ["r²SCAN DFPT Γ-point phonons, permittivity and Born charges with their ground state (8 atoms, 54 k-points, further k-points of its own for the field's response): 44 s on 4 vCPUs (AMD EPYC).", "r²SCAN DFPT Raman tensors and χ⁽²⁾ with their ground state (8 atoms, 3×3×3 k-mesh, 5×5×5 k-mesh for the density and further k-points of its own for the field's response): 20 s on 16 vCPUs (AMD EPYC).", "Together these used 8.3 vCPU-minutes."]}}